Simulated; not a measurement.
{"formula": "La2Rh2Sn", "space_group": "P4/mbm", "property": "Bader charges", "method": {"name": "r²SCAN, with Bader's analysis of the density", "program": "our DFT code", "known_error": "In our tests on over 100 crystals, our DFT code's and VASP's mean charges of an element differed by 0.01 e in the median, and by about 0.3 e at most, in perchlorates, where our DFT code's match a calculation with all the electrons."}, "notes": ["A Bader charge is not an oxidation state: in a salt it's usually smaller, and in an alloy it also counts how the atoms share the space.", "Our own script averages the atoms' charges, and gives any maximum of the density on a bond between two like atoms of a non-metal or metalloid to those atoms.", "Electrons between the atoms, as in an electride, count as an atom's unless the density has a maximum there.", "The values leave out spin–orbit coupling."], "caution": "The crystal's structure or ground state is in some doubt; see the notes after the results.", "values": {"mean_charges_e": {"La": 1.37, "Rh": -1.13, "Sn": -0.47}, "mean_basin_volumes_Å3": {"La": 21.2, "Rh": 23.1, "Sn": 27.7}}, "structure": {"cell": {"a": 7.63, "c": 3.996}, "sites": [["La", "4g", 0.1731, 0.6731, 0], ["Rh", "4h", 0.3633, 0.8633, 0.5], ["Sn", "2b", 0, 0, 0.5]], "relaxed_in": "r²SCAN", "starting_structure": "a calculated one from the Alexandria database"}, "ground_state": {"method": "r²SCAN", "program": "our DFT code", "energy_above_hull_meV_per_atom": 47, "magnetic_order": "none"}, "notes_on_the_results": {"notes": ["The remaining notes are on the crystal's structure and ground state.", "Another structure of this formula, one from Alexandria in space group C2/c, lies 41 meV per atom below the crystal."]}, "run_times": {"this_property": ["Our DFT code, r²SCAN single point with Bader charges (10 atoms, 400 k-points): 40 s on 4 vCPUs (Intel Xeon)."]}}